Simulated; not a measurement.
{"formula": "Ca3Co2O7", "space_group": "Cc", "property": "relaxed structure and formation energy", "method": {"name": "r²SCAN+U (U = 2.3 eV on Co)", "program": "dft", "known_error": "On oxides and halides with a U in our tests, it missed measured formation enthalpies by 0.03 eV per atom and volumes by 1% on average. Its competing phases and elements may have used any of our builds. Put on one zero, their energies agreed within 0.13 meV per atom in nine of ten, but about one magnetic run in fifty ended in another state."}, "notes": ["A learned potential took the relaxation's first steps, and DFT finished it. No distortion of lower symmetry was looked for, except any that an order of spins or orbitals brings, so the crystal may be unstable against one.", "The hull is built from a list of measured and predicted phases of these elements, in the same method. Most of those were relaxed by a learned potential and then loosely by DFT, which in a few left the potential's cell as it was.", "The energies of the metals with a U, and of O₂, F₂ and Cl₂, each have a shift that is fitted to measured formation enthalpies.", "A label such as Ca1 counts that element's sites, in the structure's order.", "The formation energy is relative to fcc Ca, Co's fitted energy and O₂'s fitted energy.", "Its gap is called direct or indirect in the zone of the magnetic cell, which is twice as large as the crystal's primitive cell and folds its bands.", "In our tests on oxides, the gap in r²SCAN with a U missed measured ones by 0.5 eV on average, and was about as often too wide as too narrow.", "r²SCAN+U can choose the wrong magnetic order, or give one to a crystal that really has none."], "caution": "Some of these results are doubtful; see the notes after them.", "values": {"formation_energy_eV_per_atom": -2.127, "energy_above_hull_meV_per_atom": 83, "band_gap_eV": 0.68, "gap_is_direct": true, "least_direct_gap_eV": 0.68, "density_g_per_cm3": 4.35, "volume_Å3_per_atom": 11.13, "magnetic_order": "antiferromagnetic", "kind_of_order_is_decided_in_this_method": true, "net_moment_μB_per_formula_unit": 0.0, "dimensions_of_bonding": 3, "is_polar": true, "nearest_neighbours_Å": {"Co–O": 1.75, "Ca–O": 2.25}, "neighbours": {"Ca1 and Ca2": "8 O (6 at 2.25 to 2.53 and 2 at 2.83 to 2.89 Å) [1 more O at 3.04 to 3.09 Å]", "Ca3": "10 O at 2.30 to 2.99 Å [2 more O at 3.14 to 3.15 Å]", "Co1 and Co2": "6 O at 1.75 to 2.07 Å [CoO₆ octahedron, uneven bonds, angles 87 to 95°]", "O1 and O2": "1 Co at 1.88 to 1.93 Å and 5 Ca (3 at 2.29 to 2.48 and 2 at 2.83 to 2.89 Å)", "O3, O4 and O7": "2 Co at 1.78 to 1.99 Å (155 to 161° apart) and 3 Ca at 2.25 to 2.60 Å", "O5": "2 Co at 1.87 and 1.97 Å (159° apart) and 4 Ca (2 at 2.30 to 2.37 and 2 at 2.94 to 2.99 Å)", "O6": "2 Co at 1.75 and 2.07 Å (153° apart) and 3 Ca (1 at 2.37, 1 at 2.41 and 1 at 2.67 Å)"}, "shortest_distances_of_other_pairs_Å": {"Ca–Co": 2.97, "Ca–Ca": 3.55, "Co–Co": 3.71}, "lowest_mixture_of_other_formulas": [{"formula": "CaCo2O4", "space_group": "Pmmn", "share_of_atoms": 0.583, "formation_energy_eV_per_atom": -1.879, "structure_is_from": "the Materials Project"}, {"formula": "CaO2", "space_group": "C2/c", "share_of_atoms": 0.25, "formation_energy_eV_per_atom": -2.259, "structure_is_from": "OQMD"}, {"formula": "CaO", "space_group": "Fm-3m", "share_of_atoms": 0.167, "formation_energy_eV_per_atom": -3.293, "structure_is_from": "the Materials Project"}], "energy_above_that_mixture_meV_per_atom": 83}, "structure": {"cell": {"a": 19.335, "b": 5.202, "c": 5.311, "beta": 89.87}, "sites": [["Ca", "4a", 0, 0.2483, 0], ["Ca", "4a", 0.127, 0.2534, 0.4961], ["Ca", "4a", 0.309, 0.2537, 0.5809], ["Co", "4a", 0.2142, 0.2494, 0.0355], ["Co", "4a", 0.4098, 0.2504, 0.034], ["O", "4a", 0.0092, 0.2093, 0.5355], ["O", "4a", 0.1175, 0.2941, 0.0374], ["O", "4a", 0.2012, 0.0376, 0.7432], ["O", "4a", 0.2278, 0.4597, 0.3319], ["O", "4a", 0.3094, 0.1836, 0.022], ["O", "4a", 0.3976, 0.4699, 0.3555], ["O", "4a", 0.4196, 0.0201, 0.7363]], "relaxed_in": "r²SCAN+U (U = 2.3 eV on Co)", "before_relaxation": {"source": "a calculated one from the Materials Project", "space_group": "Cc", "cell": {"a": 19.305, "b": 5.295, "c": 5.406, "beta": 90.05}, "sites": [["Ca", "4a", 0, 0.2421, 0], ["Ca", "4a", 0.1274, 0.2571, 0.4984], ["Ca", "4a", 0.3103, 0.2569, 0.5918], ["Co", "4a", 0.2147, 0.2488, 0.0435], ["Co", "4a", 0.4099, 0.2494, 0.042], ["O", "4a", 0.0098, 0.1995, 0.5471], ["O", "4a", 0.1178, 0.3005, 0.0498], ["O", "4a", 0.1996, 0.0404, 0.7534], ["O", "4a", 0.2301, 0.4573, 0.3321], ["O", "4a", 0.3101, 0.1716, 0.0241], ["O", "4a", 0.3964, 0.4746, 0.3593], ["O", "4a", 0.4226, 0.0218, 0.7327]]}}, "notes_on_the_results": {"notes": ["Through their 8 O, Ca1 and Ca2 each share faces with 2 Ca and 2 Co, edges with 7 Ca and 2 Co, and corners with 6 Ca and 1 Co. Through its 10 O, Ca3 shares faces with 2 Ca and 4 Co, edges with 4 Ca and 4 Co, and corners with 8 Ca. Through its 6 O, each Co shares faces with 4 Ca, edges with 4 Ca, and corners with 1 Ca and 5 Co (Co–O–Co 153 to 161°).", "Another structure of this formula, one from Alexandria in space group Cmc2_1, lies 1 meV per atom below the crystal, which counts as a tie, and its volume is about 2% smaller.", "Occupations of the d shells' natural orbitals, out of 1 for each spin, with U = 2.3 eV on Co: Co1, majority 1.00, 0.99 × 2, 0.58, 0.55 and minority 0.99, 0.98, 0.46, 0.32, 0.23; Co2, majority 1.00 × 3, 0.95, 0.73 and minority 0.99, 0.48, 0.32, 0.26, 0.24.", "The electrons with a U may settle in several states, and this is the lowest that a search found in this cell."]}, "run_times": {"relaxation_and_ground_state": ["The learned potential PET-OMat, first guess at the structure, which DFT may not use (24 atoms): 8 s on 4 vCPUs (AMD EPYC).", "r²SCAN+U single point, 8 runs (24 atoms): from 27 s (72 k-points, light settings) to 94 s (36 k-points, spin-polarised) on 4 vCPUs (AMD EPYC), summing to 8.4 min.", "r²SCAN+U single point, 30 runs (spin-polarised): from 16 s (48 atoms, 12 k-points, light settings) to 97 s (24 atoms, 336 k-points) on 16 vCPUs (AMD EPYC), summing to 17 min.", "r²SCAN+U search for the lowest filling of the orbitals, 2 runs (24 atoms, spin-polarised, light settings): 5.9 min (9 k-points) and 20 min (15 k-points) on 4 vCPUs (AMD EPYC).", "r²SCAN+U search for the lowest filling of the orbitals (48 atoms, 8 k-points, spin-polarised, light settings): 41 s on 16 vCPUs (AMD EPYC).", "r²SCAN+U relaxation, 9 runs: from 54 s (24 atoms, 160 k-points, 8 steps) to 4.6 min (48 atoms, 168 k-points, spin-polarised, 2 steps) on 16 vCPUs (AMD EPYC), summing to 23 min.", "r²SCAN+U single point with band energies, 3 runs (48 atoms, 168 k-points, spin-polarised): from 3.3 min (bands at 15 k-points) to 5.8 min (bands at 155 k-points) on 16 vCPUs (AMD EPYC), summing to 13 min.", "Together these used 16 vCPU-hours."]}}